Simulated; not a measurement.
{"formula": "Sr5Ge2Si", "space_group": "I4/mcm", "property": "Bader charges", "method": {"name": "r²SCAN, with Bader's analysis of the density", "program": "our DFT code", "known_error": "In our tests on over 100 crystals, our DFT code's and VASP's mean charges of an element differed by 0.01 e in the median, and by about 0.3 e at most, in perchlorates, where our DFT code's match a calculation with all the electrons."}, "notes": ["A Bader charge is not an oxidation state: in a salt it's usually smaller, and in an alloy it also counts how the atoms share the space.", "Our own script averages the atoms' charges, and gives any maximum of the density on a bond between two like atoms of a non-metal or metalloid to those atoms.", "Electrons between the atoms, as in an electride, count as an atom's unless the density has a maximum there."], "values": {"mean_charges_e": {"Sr": 1.27, "Ge": -1.88, "Si": -2.58}, "mean_basin_volumes_Å3": {"Sr": 23.5, "Ge": 41.2, "Si": 61.7}}, "structure": {"cell": {"a": 8.15, "c": 15.762}, "sites": [["Sr", "4c", 0, 0, 0], ["Sr", "16l", 0.1799, 0.6799, 0.1398], ["Ge", "8h", 0.3872, 0.8872, 0], ["Si", "4a", 0, 0, 0.25]], "relaxed_in": "r²SCAN", "starting_structure": "a calculated one from the Alexandria database"}, "ground_state": {"method": "r²SCAN", "program": "our DFT code", "energy_above_hull_meV_per_atom": 35, "magnetic_order": "none"}, "run_times": {"this_property": ["Our DFT code, r²SCAN single point with Bader charges (16 atoms, 200 k-points): 16 s on 16 vCPUs (AMD EPYC)."]}}